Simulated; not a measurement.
{"formula": "Lu2Hf2O7", "space_group": "C2/m", "property": "band gap under pressure", "method": {"name": "r²SCAN, from cells of slightly less and more volume with the shape and atoms relaxed, at 0 K", "program": "dft", "known_error": "In our tests of r²SCAN on nine mostly stiff crystals without moments, the gap's dE/d ln V was on average 1.0 eV from the measured one and its dE/dP 7 meV per GPa, though a soft crystal's error per GPa can be many times that."}, "notes": ["The slopes leave out spin–orbit coupling, which can change them.", "The remaining notes are on the crystal's structure and ground state.", "The gap in r²SCAN is typically 20 to 30% too narrow, by our tests.", "With spin–orbit coupling a gap in r²SCAN is usually too narrow, so it needn't be nearer the real one than the gap without."], "caution": "Some of these results are doubtful; see the notes after them.", "structure": {"cell": {"a": 6.805, "b": 9.298, "c": 5.509, "beta": 100.06}, "sites": [["Lu", "4g", 0, 0.31, 0], ["Hf", "4i", 0.2572, 0, 0.3985], ["O", "2c", 0, 0, 0.5], ["O", "4i", 0.4415, 0, 0.733], ["O", "8j", 0.2315, 0.1759, 0.1989]], "relaxed_in": "r²SCAN", "starting_structure": "a calculated one from the Alexandria database"}, "values": {"gap_slope_with_pressure_meV_per_GPa": null, "gap_slope_with_log_volume_eV": null, "least_direct_gap_slope_with_log_volume_eV": null, "hydrostatic_bulk_modulus_GPa": 107}, "ground_state": {"method": "r²SCAN", "program": "dft", "energy_above_hull_meV_per_atom": 129, "band_gap_eV": 4.6, "band_gap_with_spin_orbit_eV": 4.49, "magnetic_order": "none"}, "notes_on_the_results": {"notes": ["With 2% less and more volume (steps of 0.02 in ln V), and the shape and atoms relaxed, the pressure changes by +2.07 and −2.20 GPa, which is a bulk modulus of 107 GPa. Each 1% of volume changes a by −0.03%, b by 0.76% and c by 0.34%, and the angles too.", "The r²SCAN gap changes by −13 meV when squeezed and by −10 meV when stretched. Those make no single slope. The squeezed side alone gives a dE/d ln V of 0.66 eV and the stretched side −0.52, and neither counts as a result.", "The least direct gap changes by −46 meV when squeezed and by +19 meV when stretched. Those make no single slope. The squeezed side alone gives a dE/d ln V of 2.31 eV and the stretched side 0.93, and neither counts as a result.", "The remaining notes are on the crystal's structure and ground state.", "Another structure of this formula, one built by analogy in space group Fd-3m, lies 42 meV per atom below the crystal."]}, "run_times": {"this_property": ["r²SCAN relaxation in a fixed cell, 9 runs (11 atoms, 240 k-points): from 10 s (1 step) to 22 s (4 steps) on 16 vCPUs (AMD EPYC), summing to 2.7 min.", "r²SCAN single point with band energies, 3 runs (11 atoms, bands at 68 k-points): from 13 s (60 k-points) to 20 s (64 k-points) on 4 vCPUs (AMD EPYC), summing to 51 s.", "Together these used 47 vCPU-minutes."]}}